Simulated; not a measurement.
{"formula": "ScCd3", "space_group": "P6_3/mmc", "property": "orbital make-up of the electronic states", "method": {"name": "r²SCAN, with Löwdin's projections of the states", "program": "our DFT code", "known_error": "In our tests on 61 crystals, our DFT code and VASP agreed within 0.05 eV on a centre and 1 point on a share nine times in ten, but another choice of orbitals often changes a share by 10 to 60% of itself, and typically moves a centre by 0.1 eV, or by 0.3 for an early metal's d and 0.7 for a metal's p."}, "notes": ["Our DFT code projects the states on free atoms' orbitals, made orthogonal by Löwdin's method, and our own script averages over energy, so counts and shares are approximate.", "A shell's centre is the mean energy of the middle 80% of its filled states, over all its element's atoms, and its marks are the means around their 10% and 90% points. Its count includes its share of the bonds, so a formally empty shell has one too.", "In our tests against measurement (in arXiv:1505.05245 and arXiv:2007.11150), r²SCAN put the d states of Zn and Cd 1.6 to 3.2 eV too high.", "Energies are from the Fermi level, and states are counted down to −17 eV. A shell may have gaps between its marks, so its centre is a mean and needn't be a level. Weight in a distant band can pull a mark far out, and the centre too.", "Densities of states are of both spins, and are converged to about 5%, except beside narrow peaks and in dips. Those at the Fermi level are averaged over about 0.1 eV, so beside a steep edge they take in its tail.", "The rest of the states lies in shells that aren't named, such as most elements' outer s, or in no orbital, as between the atoms. Most metals' empty p shells aren't projected on, so their neighbours' counts and shares take in part of that weight.", "The d shell of Sc is wide enough to take in part of the neighbours' states, so its weight in the filled states and at the Fermi level can be too high."], "structure": {"cell": {"a": 6.337, "c": 4.852}, "sites": [["Sc", "2c", "1/3", "2/3", 0.25], ["Cd", "6h", 0.8337, 0.6674, 0.25]], "relaxed_in": "r²SCAN", "starting_structure": "a measured one from the Crystallography Open Database"}, "values": {"filled_shells": {"Sc 3d": {"electrons_per_atom": 2.3, "centre_eV": -1.38, "lower_mark_eV": -4.9, "upper_mark_eV": -0.2}, "Cd 4d": {"electrons_per_atom": 10.0, "centre_eV": -9.2, "lower_mark_eV": -9.7, "upper_mark_eV": -8.7}}, "states_at_the_fermi_level_per_eV_per_atom": 0.56, "mean_states_per_eV_per_atom_in_ranges_from_the_fermi_level": {"−1.5 to 0 eV": 0.49, "−0.3 to 0 eV": 0.56, "0 to 0.3 eV": 0.56, "0 to 1.5 eV": 0.58}, "shares_at_the_fermi_level_percent": {"Sc 3d": 66, "Cd 4d": 2, "the rest": 32}, "states_at_the_fermi_level_per_eV_per_atom_of_its_element": {"Sc 3d": 1.49, "Cd 4d": 0.012}}, "ground_state": {"method": "r²SCAN", "program": "our DFT code", "energy_above_hull_meV_per_atom": 0, "magnetic_order": "none"}, "notes_on_the_results": {"notes": ["Within 1.5 eV of the Fermi level the density of states, per eV and atom and averaged over about 0.1 eV, is highest (1.27) at the upper end of that range. Within 1.5 eV of the Fermi level it is lowest (0.36) at +0.65 eV."]}, "run_times": {"this_property": ["Our DFT code, r²SCAN single point with density of states (8 atoms, 392 k-points, 2,016-point k-mesh for the density of states): 38 s on 4 vCPUs (AMD EPYC)."]}}